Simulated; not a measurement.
{"formula": "BaSr2F6", "space_group": "I4/mmm", "property": "band gap under pressure", "method": {"name": "r²SCAN, from cells of slightly less and more volume with the shape and atoms relaxed, at 0 K", "program": "dft", "known_error": "In our tests of r²SCAN on nine mostly stiff crystals without moments, the gap's dE/d ln V was on average 1.0 eV from the measured one and its dE/dP 7 meV per GPa, though a soft crystal's error per GPa can be many times that."}, "notes": ["The remaining notes are on the crystal's structure and ground state.", "The gap of a halide in r²SCAN is typically 25 to 35% too narrow, by our tests."], "structure": {"cell": {"a": 4.177, "c": 17.895}, "sites": [["Ba", "2a", 0, 0, 0], ["Sr", "4e", 0, 0, 0.3295], ["F", "4d", 0, 0.5, 0.25], ["F", "8g", 0, 0.5, 0.0904]], "relaxed_in": "r²SCAN", "starting_structure": "a calculated one from the Alexandria database"}, "values": {"gap_slope_with_pressure_meV_per_GPa": 49.4, "gap_slope_with_log_volume_eV": -3.41, "least_direct_gap_slope_with_log_volume_eV": -3.93, "hydrostatic_bulk_modulus_GPa": 69.1}, "ground_state": {"method": "r²SCAN", "program": "dft", "energy_above_hull_meV_per_atom": 14, "band_gap_eV": 7.26, "magnetic_order": "none"}, "notes_on_the_results": {"notes": ["With 2% less and more volume (steps of 0.02 in ln V), and the shape and atoms relaxed, the pressure changes by +1.45 and −1.32 GPa, which is a bulk modulus of 69.1 GPa. Each 1% of volume changes a by 0.35% and c by 0.30%.", "The r²SCAN gap changes by +67 meV when squeezed and by −69 meV when stretched, so dE/d ln V is −3.41 eV and dE/dP is 49.4 meV per GPa.", "The least direct gap changes by +78 meV when squeezed and by −80 meV when stretched, so its dE/d ln V is −3.93 eV and its dE/dP is 56.9 meV per GPa."]}, "run_times": {"this_property": ["r²SCAN relaxation in a fixed cell, 5 runs (9 atoms, 243 k-points): from 13 s (1 step) to 18 s (4 steps) on 4 vCPUs (AMD EPYC), summing to 77 s.", "r²SCAN single point with band energies, 3 runs (9 atoms, 64 k-points, bands at 41 k-points): 15 to 16 s each on 4 vCPUs (AMD EPYC), summing to 46 s.", "Together these used 8.2 vCPU-minutes."]}}